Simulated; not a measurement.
{"formula": "BaRh2Zn2", "space_group": "I4/mmm", "property": "relaxed structure and formation energy", "method": {"name": "r²SCAN", "program": "dft", "known_error": "On alloys and other crystals with few anions or none in our tests, it missed measured formation enthalpies by 0.05 eV per atom and volumes by 1.5% on average. Its competing phases and elements may have used any of our builds. Put on one zero, their energies agreed within 0.13 meV per atom in nine of ten, but about one magnetic run in fifty ended in another state."}, "notes": ["A learned potential took the relaxation's first steps, and DFT finished it. No distortion of lower symmetry was looked for, except any that an order of spins or orbitals brings, so the crystal may be unstable against one.", "The hull is built from a list of measured and predicted phases of these elements, in the same method. Most of those were relaxed by a learned potential and then loosely by DFT, which in a few left the potential's cell as it was.", "In our tests the cohesive energies of 22 transition metals missed by 0.4 eV per atom on average, and a compound carries its elements' errors in proportion.", "The states at the Fermi level are averaged over about 0.1 eV.", "The formation energy is relative to bcc Ba, fcc Rh and hcp Zn.", "Our list of phases has no other structure of this formula, so none was compared."], "structure": {"cell": {"a": 4.53, "c": 9.906}, "sites": [["Ba", "2a", 0, 0, 0], ["Rh", "4d", 0, 0.5, 0.25], ["Zn", "4e", 0, 0, 0.3545]], "relaxed_in": "r²SCAN", "before_relaxation": {"source": "a calculated one from the Alexandria database", "space_group": "I4/mmm", "cell": {"a": 4.589, "c": 9.974}, "sites": [["Ba", "2a", 0, 0, 0], ["Rh", "4d", 0, 0.5, 0.25], ["Zn", "4e", 0, 0, 0.3551]]}}, "values": {"formation_energy_eV_per_atom": -0.322, "energy_above_hull_meV_per_atom": 99, "cohesive_energy_eV_per_atom": 3.49, "band_gap_eV": 0.0, "states_at_fermi_level_per_eV_per_atom": 0.35, "unenhanced_sommerfeld_coefficient_mJ_per_K2_per_mol_of_atoms": 0.82, "density_g_per_cm3": 7.74, "volume_Å3_per_atom": 20.32, "magnetic_order": "none", "dimensions_of_bonding": 3, "is_polar": false, "nearest_neighbours_Å": {"Rh–Zn": 2.49, "Ba–Rh": 3.36}, "neighbours": {"Ba": "8 Rh at 3.36 Å and 10 Zn at 3.51 Å", "Rh": "4 Zn at 2.49 Å, 4 Rh at 3.20 Å and 4 Ba at 3.36 Å", "Zn": "4 Rh at 2.49 Å, 1 Zn at 2.88 Å and 5 Ba at 3.51 Å"}, "lowest_mixture_of_other_formulas": [{"formula": "Ba3Rh4Zn4", "space_group": "I-43m", "share_of_atoms": 0.733, "formation_energy_eV_per_atom": -0.416, "structure_is_from": "OQMD"}, {"formula": "RhZn", "space_group": "Pm-3m", "share_of_atoms": 0.267, "formation_energy_eV_per_atom": -0.436, "structure_is_from": "the Materials Project"}], "energy_above_that_mixture_meV_per_atom": 99}, "notes_on_the_results": {"notes": ["No lower state came from starting with parallel spins."]}, "run_times": {"relaxation_and_ground_state": ["The learned potential PET-MAD, first guess at the structure, which DFT may not use (5 atoms): 13 s on 4 vCPUs (AMD EPYC).", "r²SCAN single point, 5 runs (5 atoms): from 6 s (400 k-points, light settings) to 13 s (864 k-points) on 4 vCPUs (Intel Xeon), summing to 50 s.", "r²SCAN relaxation (5 atoms, 400 k-points, 6 steps): 15 s on 4 vCPUs (Intel Xeon).", "r²SCAN single point with band energies (5 atoms, 432 k-points, bands at 199 k-points): 13 s on 4 vCPUs (Intel Xeon).", "Together these used 6.1 vCPU-minutes."]}}